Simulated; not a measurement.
{"material": "amorphous As₂₈Ge₂₆Se₂₈Te₁₈", "family": "infrared chalcogenide glasses", "design": {"base": "As", "second": "Ge", "second_percent": 26, "third": "Te", "third_percent": 18, "fourth": "Se", "fourth_percent": 28}, "nominal_atomic_percent": {"As": 28.0, "Ge": 26.0, "Se": 28.0, "Te": 18.0}, "method": "One cell of this glass, which learned potentials quenched from the melt and DFT then relaxed. One cell's values scatter about the glass's. The melts were cooled under a load, which was chosen to bring six trial glasses near their measured densities. So fast a quench leaves more disorder than a real glass has, and the composition may really crystallise or unmix. VASP then calculated the cells in r²SCAN+rVV10 at one k-point, without spin. A cell counts as relaxed if no force is over 0.15 eV/Å. A learned potential proposes how the ions follow a strain or a field, and directions in which it slides are pinned. That can leave one cell's modulus a fifth too high. The moduli are Voigt's averages, an upper bound. Neighbours are counted within 0.4 Å of the sum of their covalent radii but not across four-membered rings, and their means are over the atoms. The mean bond length averages each kind of bond's median. The formation energy is from the elements' crystals and molecules, whose runs had their own cutoff and k-meshes, with no correction. The electrons' responses are plain r²SCAN's. The spectrum is of independent electrons on a finer mesh, with the empty bands raised by HSE06's shift. Tauc's line is fitted where α is 100,000 to 400,000 per cm. The index is at 1550 nm, from that spectrum alone. The index leaves out the defects' absorption, below the Tauc gap or under 0.25 eV in r²SCAN. A nearly gapless cell's index can be a fifth from the others'.", "check_against_measurements": {"summary": "Against measurements on chalcogenide films and glasses, this method's mean error, and its root-mean-square error in a change, were: density 3% low and 4% (32 cases, and 1 with no value); Young's modulus 14% low and 20% (32 cases); index 7% high and 11% (18 cases); dielectric constant κ 4% high and 24% (8 cases, and 2 with no value); Tauc gap 22% low and 29% (27 cases). Over amorphous materials of all sorts, they were 1% high and 2% for 50 bond lengths, and 1% high and 13% for 53 coordination numbers. Between like materials the Tauc gap did no better than predicting no change. There were too few cases to judge dielectric constant κ. No formation energy or thermal conductivity was compared.", "properties": {"density": {"bar": "met", "least_change_taken_as_resolved": "10%"}, "Young's modulus": {"bar": "missed, with an error in a change of 20%, against a bar of 13% and 44% for predicting no change", "least_change_taken_as_resolved": "22%"}, "refractive index": {"bar": "missed, with an error in a change of 11%, against a bar of 3.5% and 22% for predicting no change", "least_change_taken_as_resolved": "13%"}, "mean bond length": {"bar": "missed, with an error in a change of 2.7% among films, against a bar of 2% and 22% for predicting no change", "least_change_taken_as_resolved": "4%"}, "mean coordination number": {"bar": "missed, with an error in a change of 13% (15% among films), against a bar of 10% and 69% for predicting no change", "least_change_taken_as_resolved": "17%"}}, "failed": {"Tauc gap, between like materials": "an error in a change of 29%, against a bar of 9% and 24% for predicting no change"}}, "atoms_in_the_cell": {"As": 28, "Ge": 26, "Se": 28, "Te": 18}, "density_g_per_cm3": 4.825, "youngs_modulus_gpa": 24.353, "mean_coordination": 2.78, "mean_bond_length_angstrom": 2.511, "formation_energy_ev_per_atom": -0.016, "bulk_modulus_gpa": 18.488, "shear_modulus_gpa": 9.509, "failures": [], "structure_from_the_learned_potential": {"cubic_cell_side_angstrom": 14.322, "positions_angstrom": {"As": [[6.744, 11.44, 11.563], [12.05, 10.001, 2.736], [3.655, 5.617, 6.625], [10.571, 4.158, 13.257], [7.128, 9.259, 4.951], [3.519, 12.684, 12.404], [13.378, 11.453, 4.297], [0.712, 2.964, 14.178], [3.924, 10.035, 6.166], [8.39, 8.231, 3.056], [11.499, 6.655, 5.188], [1.557, 0.69, 0.237], [10.809, 6.372, 8.758], [9.35, 5.708, 5.931], [3.952, 5.484, 13.331], [12.751, 2.911, 0.852], [10.517, 1.933, 12.202], [4.319, 3.665, 0.714], [12.937, 0.177, 10.161], [5.225, 13.191, 10.678], [6.281, 2.637, 4.405], [2.495, 10.943, 10.969], [9.339, 8.378, 8.83], [0.589, 0.885, 8.836], [8.045, 7.623, 6.777], [5.315, 0.448, 1.411], [3.876, 1.434, 13.971], [0.8, 4.725, 9.482]], "Ge": [[0.205, 6.594, 7.909], [8.474, 5.799, 3.617], [4.874, 12.312, 1.692], [10.648, 8.256, 12.076], [12.754, 6.666, 1.026], [8.487, 12.916, 13.015], [9.264, 0.542, 5.816], [4.191, 11.914, 4.569], [5.648, 2.469, 6.779], [0.596, 10.321, 7.884], [8.579, 0.758, 9.61], [10.531, 8.731, 4.225], [11.817, 11.623, 6.233], [4.295, 1.309, 3.541], [2.13, 3.778, 1.705], [11.59, 11.307, 13.291], [6.439, 4.089, 8.484], [11.159, 13.279, 1.674], [2.086, 6.693, 0.126], [12.344, 7.69, 7.314], [1.616, 14.216, 12.203], [10.108, 2.198, 3.267], [6.459, 6.522, 8.282], [4.508, 9.052, 13.588], [3.038, 4.154, 8.508], [9.631, 4.359, 1.713]], "Se": [[1.528, 6.318, 5.904], [3.366, 2.034, 7.37], [5.588, 7.018, 14.24], [10.121, 2.745, 5.652], [3.664, 14.104, 5.323], [8.793, 0.138, 3.54], [9.846, 10.389, 5.87], [11.675, 6.238, 10.981], [5.925, 10.774, 0.159], [12.766, 9.441, 12.496], [1.083, 8.425, 9.232], [7.364, 4.127, 0.92], [12.785, 4.714, 2.453], [1.99, 6.061, 2.406], [4.769, 4.099, 10.179], [2.132, 2.348, 3.588], [4.267, 7.389, 8.142], [2.847, 11.537, 2.609], [6.359, 12.008, 3.58], [2.006, 1.643, 10.633], [13.769, 8.311, 2.453], [13.024, 12.721, 0.19], [12.751, 11.186, 8.393], [14.213, 12.816, 11.302], [2.269, 9.072, 14.315], [12.895, 1.87, 11.87], [4.911, 8.528, 4.503], [11.148, 13.827, 6.894]], "Te": [[8.026, 4.102, 12.761], [2.499, 12.007, 8.538], [7.561, 7.338, 10.484], [8.165, 11.636, 9.323], [6.004, 10.237, 7.955], [5.905, 5.181, 3.924], [8.777, 3.489, 9.312], [7.023, 0.239, 7.307], [12.607, 1.176, 2.864], [9.588, 0.658, 0.101], [13.773, 3.098, 7.973], [4.73, 9.426, 10.928], [10.349, 7.27, 0.366], [9.396, 10.886, 0.297], [10.476, 12.611, 11.243], [6.628, 0.907, 11.515], [0.676, 9.651, 5.344], [14.167, 6.163, 13.235]]}}, "structure_relaxed_by_dft": {"cubic_cell_side_angstrom": 14.298, "positions_angstrom": {"As": [[6.559, 11.768, 11.439], [12.05, 9.786, 2.732], [3.74, 5.726, 6.656], [10.533, 4.215, 13.359], [7.067, 9.23, 4.981], [3.611, 12.774, 12.2], [13.13, 11.526, 4.215], [0.819, 2.89, 14.161], [3.967, 9.939, 6.289], [8.249, 8.181, 3.093], [11.347, 6.599, 5.18], [1.571, 0.568, 0.254], [10.874, 6.466, 8.603], [9.195, 5.619, 6.029], [3.5, 5.161, 12.841], [12.875, 2.878, 0.956], [10.475, 2.014, 12.248], [4.428, 3.528, 0.298], [12.804, 0.1, 10.213], [5.167, 13.54, 10.415], [6.399, 2.463, 4.349], [2.656, 11.016, 10.731], [9.355, 8.437, 8.669], [0.41, 0.903, 8.819], [7.934, 7.59, 6.794], [5.369, 0.186, 1.295], [3.906, 1.195, 13.863], [0.826, 4.77, 9.413]], "Ge": [[0.213, 6.595, 7.771], [8.363, 5.782, 3.724], [4.848, 11.998, 1.553], [10.455, 8.114, 12.129], [12.805, 6.558, 1.354], [8.049, 13.003, 13.798], [9.343, 0.622, 5.92], [4.15, 11.733, 4.521], [5.68, 2.443, 6.717], [0.511, 10.389, 7.852], [8.645, 0.896, 9.675], [10.409, 8.667, 4.245], [11.69, 11.618, 6.236], [4.426, 1.097, 3.484], [2.381, 3.67, 1.601], [11.43, 11.277, 13.538], [6.475, 4.116, 8.406], [11.313, 13.329, 1.832], [2.03, 6.538, 14.29], [12.393, 7.824, 7.14], [1.561, 14.17, 12.154], [10.233, 2.217, 3.307], [6.383, 6.589, 8.408], [4.397, 8.98, 13.105], [3.057, 4.139, 8.417], [9.59, 4.622, 1.733]], "Se": [[1.633, 6.386, 5.831], [3.351, 2.059, 7.208], [5.325, 6.739, 12.971], [10.332, 2.752, 5.743], [3.731, 13.95, 5.3], [8.966, 0.057, 3.68], [9.733, 10.369, 5.885], [11.789, 6.439, 10.825], [5.874, 10.188, 0.329], [12.427, 9.556, 12.3], [1.017, 8.474, 9.159], [7.313, 4.728, 0.865], [12.838, 4.563, 2.692], [2.2, 5.96, 2.285], [4.799, 3.881, 10.089], [2.354, 2.311, 3.527], [4.138, 7.382, 8.389], [2.785, 11.383, 2.559], [6.323, 11.861, 3.463], [1.873, 1.651, 10.577], [13.819, 8.112, 2.867], [13.066, 12.635, 0.261], [12.633, 11.19, 8.392], [14.153, 12.729, 11.294], [2.168, 8.879, 13.921], [12.837, 1.832, 11.899], [4.907, 8.335, 4.663], [11.12, 13.797, 7.056]], "Te": [[8.042, 4.324, 12.713], [2.421, 12.123, 8.372], [7.713, 7.432, 10.503], [8.683, 11.43, 9.93], [6.002, 10.807, 7.652], [5.826, 4.935, 3.781], [8.828, 3.549, 9.268], [7.102, 0.254, 7.398], [12.812, 1.107, 2.924], [9.703, 0.82, 0.302], [13.581, 3.189, 8.042], [5.005, 9.744, 10.493], [10.4, 7.231, 0.642], [9.381, 10.842, 0.74], [10.058, 12.92, 11.873], [6.714, 0.99, 11.645], [0.792, 10.125, 5.265], [13.938, 6.007, 13.403]]}}, "run_times": ["melt and quench on a learned NEP in LAMMPS, and an anneal on PET-MAD-S 1.6, 6 runs (100 atoms): 1,006 to 1,908 s each on 4 vCPUs (AMD EPYC).", "r²SCAN+rVV10 relaxation in VASP, 6 runs (100 atoms): 287 to 1,401 s each on 16 vCPUs (AMD EPYC, Intel Xeon).", "r²SCAN response to a field in VASP, 4 runs (100 atoms): 1,054 to 3,078 s each on 16 vCPUs (AMD EPYC, Intel Xeon).", "r²SCAN+rVV10 force constants in VASP, 4 runs (100 atoms): 496 to 674 s each on 16 vCPUs (AMD EPYC, Intel Xeon).", "r²SCAN+rVV10 elastic constants in VASP, 6 runs (100 atoms): 605 to 1,113 s each on 16 vCPUs (AMD EPYC, Intel Xeon).", "HSE06 levels in VASP, 4 runs (100 atoms): 168 to 357 s each on 16 vCPUs (AMD EPYC).", "r²SCAN optical spectrum in VASP, 4 runs (100 atoms): 460 to 588 s each on 16 vCPUs (AMD EPYC, Intel Xeon)."]}